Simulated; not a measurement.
{"formula": "RbPuBr6", "space_group": "C2/m", "property": "refractive index and optical absorption", "method": {"name": "r²SCAN+rVV10 by independent particles, moved to HSE06's gap, without excitons, local fields, phonons or spin–orbit coupling", "program": "dft", "known_error": "We have no test on magnets, and in our tests on 54 other crystals with direct gaps over 1.2 eV, it missed the refractive index measured below the gap by 3% on average."}, "notes": ["Spin–orbit coupling, which is left out, splits a partly filled f shell, and may change the gap and this spectrum markedly.", "The onsets share the error of HSE06's gap. We have no test on such magnets, and in our tests on four magnetic dioxides of actinides HSE06 missed the measured gap by 0.3 eV on average.", "The remaining notes are on the crystal's structure and ground state.", "A partly filled 5f shell has several states in r²SCAN, and a calculation can end in one that is up to 0.1 eV per atom above the lowest, with another gap and another ranking of the magnetic orders.", "r²SCAN puts the filled 5f levels of plutonium too high and the empty ones too low, so the real gap may be much wider than r²SCAN's, as it was by 1.5 to 2 eV in our tests of three dioxides.", "The ground state's two gaps alone don't show whether spin–orbit coupling has inverted the bands.", "r²SCAN+rVV10 can choose the wrong magnetic order, or give one to a crystal that really has none."], "caution": "Some of these results are doubtful; see the notes after them.", "values": {"refractive_index_at_long_wavelengths": 2.26, "electronic_permittivity": 5.12, "refractive_index_at_589_nm": 2.43, "refractive_index_at_589_nm_by_polarisation": {"at 36° from c": 2.43, "along b": 2.39, "at 51° from a": 2.5}, "birefringence_at_long_wavelengths": 0.11, "birefringence_at_589_nm": 0.113, "abbe_number": null, "onset_of_direct_absorption_at_1_per_μm_eV": 1.13, "onset_above_band_gap_eV": 0.09, "onset_of_direct_absorption_at_10_per_μm_eV": 1.79, "direct_absorption_at_589_nm_per_μm": 15, "efficiency_of_an_ideal_solar_cell_0.5_μm_thick_by_direct_absorption_percent": 29.4}, "structure": {"cell": {"a": 8.59, "b": 10.228, "c": 6.657, "beta": 105.15}, "sites": [["Rb", "2a", 0, 0, 0], ["Pu", "2d", 0, 0.5, 0.5], ["Br", "4i", 0.2103, 0, 0.5801], ["Br", "8j", 0.1077, 0.3168, 0.7903]], "relaxed_in": "r²SCAN+rVV10", "starting_structure": "a calculated one from the Alexandria database"}, "ground_state": {"method": "r²SCAN+rVV10", "program": "dft", "energy_above_hull_meV_per_atom": 80, "magnetic_order": "antiferromagnetic"}, "notes_on_the_results": {"notes": ["Every transition is moved up by 0.84 eV, which makes the least direct gap 1.12 eV, as in HSE06. The band gap in HSE06 is 1.04 eV, and without phonons nothing is absorbed between the two.", "The transition across r²SCAN+rVV10's least direct gap is weak: its Kane energy 2|p|²/m is 0.06 eV, as a mean over polarisations. No transition at that point up to 3.0 eV higher has a mean Kane energy of 1 eV.", "Some polarisation reaches 1 per μm at 1.12 eV, and at 1.43 eV all of them do, a spread of 0.31 eV. The first polarisation lies at 32° from a and the last at 22° from c, 85° apart.", "Up to 8 eV, the mean ε₂, smoothed by 0.1 eV, has 6 peaks, of which the lowest in energy and the most prominent are 3.3 at 2.2 eV, 3.1 at 3.0 eV, 2.9 at 6.2 eV and 2.9 at 7.5 eV.", "Light of 589 nm lies above the direct gap, so the index there is the real part of a complex one, which we haven't tested and which can change fast with the wavelength. The mean index doesn't rise from 656 nm to 486, where it is 2.33 and 1.98, so it has no Abbe number.", "Sunlight (AM1.5G) offers 46.3 mA/cm² above the band gap of 1.04 eV, of which a film 500 nm thick on a mirror, with no reflection at its front, absorbs 42.9 by direct transitions. With only the radiative loss of a perfect absorber with that gap, a film's efficiency would be 29.4%. That is as uncertain as the absorption near the edge.", "The shift exceeds the gap that it corrects, so the strength of the absorption near the edge is uncertain. Where that absorption is strong, the index is uncertain too, even at long wavelengths. In a magnet one shift for all transitions is crude, and those within an ion's own shell, which colour many such crystals, are missing. With Pu, spin–orbit coupling could lower the edge by anything from almost nothing to about 1.2 eV, and no value from this spectrum is corrected for that. If p, d or f levels of Pu form a band edge, spin–orbit coupling mixes them, which can brighten a weak or forbidden transition, though not one that parity forbids, and can shrink the spread between polarisations. r²SCAN+rVV10 misplaces the f levels of Pu, so the transitions from or to them are unreliable.", "The remaining notes are on the crystal's structure and ground state.", "The crystal's structure is within 0.1 Å of space group R-3m.", "The ground state's moments on plutonium are the spins alone, without the orbital moments that spin–orbit coupling brings. The real moments on plutonium, and their order, may be quite different, or they may vanish."]}, "run_times": {"this_property": ["HSE06 single point with band energies, 2 runs (16 atoms, 12 k-points, bands at 4 k-points, spin-polarised): 11 to 13 min each on 16 vCPUs (Intel Xeon).", "PBEsol+U single point, 2 runs (16 atoms, 9 k-points, spin-polarised): 26 to 29 s each on 4 vCPUs (Intel Xeon).", "PBEsol+U search for the lowest filling of the orbitals (16 atoms, 9 k-points, spin-polarised, light settings): 1.9 min on 4 vCPUs (Intel Xeon).", "r²SCAN+rVV10 single point with independent-particle optics, 2 runs (16 atoms, 80 k-points, spin-polarised): 44 s (1 k-point for the optics, 46 empty bands) and 25 min (120 empty bands, k·p interpolation between the k-points) on 16 vCPUs.", "Together these used 13 vCPU-hours."]}}